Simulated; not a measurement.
{"formula": "PaP", "space_group": "Fm-3m", "property": "orbital make-up of the electronic states", "method": {"name": "r²SCAN, with Löwdin's projections of the states", "program": "our DFT code", "known_error": "In our tests on 61 crystals, our DFT code and VASP agreed within 0.05 eV on a centre and 1 point on a share nine times in ten, but another choice of orbitals often changes a share by 10 to 60% of itself, and typically moves a centre by 0.1 eV, or by 0.3 for an early metal's d and 0.7 for a metal's p."}, "notes": ["Our DFT code projects the states on free atoms' orbitals, made orthogonal by Löwdin's method, and our own script averages over energy, so counts and shares are approximate.", "A shell's centre is the mean energy of the middle 80% of its filled states, over all its element's atoms, and its marks are the means around their 10% and 90% points. Its count includes its share of the bonds, so a formally empty shell has one too.", "Energies are from the Fermi level, and states are counted down to −12 eV, or −17 for Pa 6d and P 3p. A shell may have gaps between its marks, so its centre is a mean and needn't be a level. Weight in a distant band can pull a mark far out, and the centre too.", "In reality the 5f states of Pa are much changed by spin–orbit coupling and by correlation, which are left out, so their figures are only a rough guide.", "Densities of states are of both spins, and are converged to about 5%, except beside narrow peaks and in dips. Those at the Fermi level are averaged over about 0.1 eV, so beside a steep edge they take in its tail.", "The rest of the states lies in shells that aren't named, such as most elements' outer s, or in no orbital, as between the atoms. Most metals' empty p shells aren't projected on, so their neighbours' counts and shares take in part of that weight.", "The d shell of Pa is wide enough to take in part of the neighbours' states, so its weight in the filled states and at the Fermi level can be too high.", "The remaining notes are on the crystal's structure and ground state.", "Few compounds of Pa have been made, so a missing competing phase is likelier than usual.", "DFT can miss strong correlation in the 5f bands of protactinium, so the real states at the Fermi level may be quite different."], "values": {"filled_shells": {"Pa 6d": {"electrons_per_atom": 3.0, "centre_eV": null, "lower_mark_eV": null, "upper_mark_eV": -0.7}, "Pa 5f": {"electrons_per_atom": 1.6, "centre_eV": -1.27, "lower_mark_eV": -4.0, "upper_mark_eV": -0.1}, "P 3p": {"electrons_per_atom": 3.3, "centre_eV": -3.37, "lower_mark_eV": -4.8, "upper_mark_eV": -2.4}}, "states_at_the_fermi_level_per_eV_per_atom": 0.81, "mean_states_per_eV_per_atom_in_ranges_from_the_fermi_level": {"−1.5 to 0 eV": 0.61, "−0.3 to 0 eV": 0.87, "0 to 0.3 eV": 1.11, "0 to 1.5 eV": 3.82}, "shares_at_the_fermi_level_percent": {"Pa 5f": 78, "Pa 6d": 17, "P 3p": 1, "the rest": 4}, "states_at_the_fermi_level_per_eV_per_atom_of_its_element": {"Pa 6d": 0.28, "Pa 5f": 1.27, "P 3p": 0.024}}, "structure": {"cell": {"a": 5.617}, "sites": [["Pa", "4a", 0, 0, 0], ["P", "4b", 0.5, 0.5, 0.5]], "relaxed_in": "r²SCAN", "starting_structure": "a calculated one, made by putting other elements into a structure from the Materials Project or the Crystallography Open Database and relaxing it with the learned potential PET-OMat"}, "ground_state": {"method": "r²SCAN", "program": "our DFT code", "energy_above_hull_meV_per_atom": 0, "magnetic_order": "none"}, "notes_on_the_results": {"notes": ["Part of Pa 6d lies far down, among the s bands, which pull its lower mark down to −9.6 eV, and can pull its centre too, which comes out at −3.51 eV, so neither is given as a value.", "Within 1.5 eV of the Fermi level the density of states, per eV and atom and averaged over about 0.1 eV, is highest (9.34) at +0.90 eV. It stays above half of that from +0.78 to +1.13 eV. Within 1.5 eV of the Fermi level it is lowest (0.24) at the lower end of that range."]}, "run_times": {"this_property": ["Our DFT code, r²SCAN single point with density of states (2 atoms, 11×11×11 k-mesh, 20×20×20 k-mesh for the density of states): 7 s on 4 vCPUs (Intel Xeon)."]}}